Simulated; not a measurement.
{"material": "amorphous SiO₂/largely crystalline HfO₂ with an oxide layer of 50% Ba and 50% Ca", "family": "dipole layers between amorphous silica and largely crystalline hafnia", "design": {"dopant": "Ca", "codopant": "Ba", "share": 50}, "added_cations_1e14_per_cm2": {"Ba": 3.63, "Ca": 3.63}, "method": "Learned potentials made this structure. NEP89 quenched the two films, and PET-MAD relaxed them, and then, with every mass set to 25 u, melted the middle of the stack at 5000 K, held it at 3200 K for 4.5 ps, cooled it to 1400 K in 9 ps and then to 100 K, and relaxed it. r²SCAN at 500 eV (PAW, Γ point, dipole correction) then relaxed it for up to 12 steps, towards 0.12 eV/Å. Atoms tagged 0 stayed where the potentials put them, and those tagged 2 moved as one body. The undoped stacks' and crystalline oxides' values were calculated beforehand in the DFT code, with the same PAW files. A threshold shift is the vacuum step of a blank, which is the same stack with a layer of HfO₂, less this stack's.", "check_against_measurements": "This method missed its check: for six elements, differences between mean shifts were 0.32 V off, where 0.25 was allowed and predicting no change gives 0.44. That supports a large change's direction, and not its size. The other quantities are unchecked. No measured shift was compared for Ba. No measured shift was compared for Ca.", "limits": "There is no silicon channel, gate metal or fixed charge, and the layer was put at the interface by hand. The potentials have no explicit long-range electrostatics. PET-MAD's energies favour large dipoles more than r²SCAN's do, so it probably exaggerates differences between layers. The slab's free faces can set its gap. The melt's height is fixed by an assumed volume for each oxide, which the added thickness mostly repeats.", "note": "This is one small glass. Its step scatters from glass to glass by 0.6 to 1.2 V, depending on the layer, so only the mean of many is a prediction. A state's shares are as the DFT code divides it among the atoms, and another division would give other shares.", "zero_of_the_shifts": "The blank only adds HfO₂ to HfO₂, which should shift nothing, yet its vacuum step lies 0.26 ± 0.05 V from that of the stack with no layer, for an unknown cause. So the zero of these shifts is unsure by about that much, and those from the blank were mostly more negative than the measured ones.", "threshold_shift_of_all_cells_V": {"mean": -1.093, "standard_error": 0.077, "cells": 128, "mean_from_the_stack_with_no_layer": -0.828}, "r2SCAN": {"vacuum_step_hafnia_less_silica_eV": -0.067, "slab_gap_eV": 3.401, "highest_filled_state_shares": {"Si": 0.0, "O": 0.95, "Hf": 0.05, "Ba": 0.0, "Ca": 0.0}, "lowest_empty_state_shares": {"Si": 0.01, "O": 0.42, "Hf": 0.45, "Ba": 0.06, "Ca": 0.06}, "threshold_shift_V": -1.866, "largest_force_left_eV_per_angstrom": 0.102, "dopants": {"Ba": {"effective_coordination_number": 5.85, "oxygen_bond_angstrom": 2.675, "share_of_its_oxygens_on_Si": 0.56, "share_of_its_oxygens_on_Hf": 0.64}, "Ca": {"effective_coordination_number": 4.38, "oxygen_bond_angstrom": 2.301, "share_of_its_oxygens_on_Si": 0.5, "share_of_its_oxygens_on_Hf": 0.72}}, "Si_O_Si_bridges": 41, "oxygens_on_one_Si": 14, "O_O_bonds": 0}, "structure_from_the_learned_potentials": {"cell_angstrom": [10.5, 10.5, 29.0], "elements": "Si O O O O Si Si O O O Si O Si O O Si Si O Si Si O O O O O O O Si O O Si O O O O O O O Si O Si Si O O Si O Si O O O O Si O O O O Si O O O Si O O Si O O Si O O Si Si Si O Hf Hf O O O O O O O O Hf O Hf O O O O O Hf O Hf O Hf O O O O O Hf Hf O O Hf Hf O O O O O Hf Hf O O O O Hf Hf O O O O Hf Hf O O O O Hf Hf O O Hf Hf O Hf Hf O O O Hf O O Ba O Ca O O O Ba O O Ca Ba O Ca Ca Ba", "tags": "0000010110110111001010101011001011000011011001010110110111100001101001002212221211111122212121211221211122121112221111221221121112222221122122111111111111111111", "positions_angstrom": [[2.89, 8.423, 5.781], [7.888, 6.806, 6.129], [8.286, 2.009, 7.107], [9.665, 8.575, 5.633], [4.387, 8.602, 5.205], [2.819, 2.502, 16.096], [6.776, 9.222, 8.662], [4.311, 4.05, 9.206], [0.659, 4.212, 12.762], [8.072, 8.752, 7.798], [10.163, 10.017, 12.544], [9.55, 4.455, 10.514], [1.938, 3.24, 6.848], [6.771, 10.351, 9.768], [8.7, 3.378, 12.812], [8.681, 5.625, 9.909], [1.843, 8.073, 8.322], [3.144, 2.26, 6.368], [8.514, 7.395, 12.216], [1.388, 6.0, 6.322], [5.661, 2.132, 10.524], [4.971, 0.527, 5.616], [6.866, 7.311, 12.061], [1.742, 9.541, 5.423], [8.218, 1.737, 10.38], [8.966, 5.626, 8.317], [9.118, 6.99, 10.757], [9.972, 3.637, 11.875], [0.643, 9.047, 7.781], [0.4, 2.81, 6.544], [9.75, 1.313, 10.181], [2.182, 4.626, 6.085], [4.62, 6.581, 10.772], [3.881, 1.304, 15.729], [7.006, 9.18, 5.37], [5.868, 2.868, 6.06], [1.496, 6.551, 7.854], [10.315, 5.756, 6.025], [3.004, 6.816, 10.839], [6.366, 7.887, 9.46], [8.16, 8.385, 6.204], [6.831, 1.044, 10.889], [9.786, 0.498, 13.738], [10.125, 0.452, 6.153], [8.85, 5.644, 6.694], [2.788, 2.932, 10.962], [0.329, 9.528, 6.243], [2.367, 8.045, 9.877], [4.987, 1.571, 8.119], [0.134, 2.295, 11.095], [2.764, 7.093, 12.4], [9.874, 1.693, 7.125], [10.04, 10.377, 10.899], [6.572, 0.58, 12.386], [2.157, 7.042, 5.345], [7.07, 5.506, 10.262], [6.196, 6.835, 10.624], [2.351, 5.43, 10.34], [8.976, 8.848, 12.716], [5.635, 9.435, 7.535], [4.702, 1.822, 6.527], [6.578, 3.609, 8.421], [3.113, 8.473, 7.398], [9.266, 6.378, 15.056], [3.69, 10.377, 12.969], [1.97, 3.516, 8.433], [2.786, 3.961, 9.764], [10.328, 1.296, 8.61], [8.047, 4.34, 6.23], [5.366, 2.846, 9.119], [7.188, 3.207, 6.952], [5.518, 9.542, 5.922], [3.499, 2.051, 21.967], [10.498, 0.581, 23.36], [1.314, 7.087, 16.785], [6.994, 2.05, 21.972], [5.243, 4.538, 23.737], [5.249, 6.979, 23.788], [5.258, 8.331, 20.183], [5.25, 9.788, 23.733], [3.643, 8.718, 17.852], [5.257, 3.425, 20.163], [7.888, 0.272, 18.252], [3.708, 9.607, 19.638], [1.417, 1.679, 16.533], [10.322, 4.763, 19.514], [10.495, 4.579, 21.78], [10.493, 7.302, 21.975], [0.003, 9.83, 21.776], [10.473, 0.884, 19.167], [1.751, 9.785, 23.731], [2.787, 8.701, 13.649], [3.496, 4.579, 21.781], [1.584, 2.195, 18.584], [10.496, 2.053, 21.974], [6.869, 4.304, 19.586], [1.822, 8.623, 20.175], [3.496, 7.3, 21.977], [8.744, 4.538, 23.735], [8.451, 5.138, 15.743], [7.0, 7.298, 21.968], [4.72, 7.613, 16.503], [7.45, 6.39, 17.217], [0.961, 5.998, 18.529], [1.75, 1.726, 23.783], [3.499, 0.58, 23.358], [5.144, 1.022, 13.907], [8.742, 6.983, 23.795], [8.597, 5.593, 18.853], [7.21, 3.024, 18.016], [8.778, 8.677, 20.031], [3.502, 9.825, 21.776], [6.997, 5.832, 23.364], [8.745, 3.168, 22.262], [1.712, 8.503, 15.273], [3.202, 3.09, 17.59], [10.284, 3.288, 18.028], [8.721, 3.245, 20.177], [6.995, 0.583, 23.362], [8.746, 8.418, 22.26], [5.37, 0.189, 19.168], [1.744, 4.535, 23.736], [8.75, 9.791, 23.728], [4.416, 8.654, 14.901], [8.801, 1.98, 18.635], [1.746, 8.416, 22.259], [0.555, 8.77, 17.71], [2.554, 0.532, 18.864], [6.552, 0.789, 15.294], [5.244, 1.731, 23.79], [5.245, 3.17, 22.262], [5.249, 8.416, 22.261], [1.74, 6.977, 23.789], [6.997, 9.828, 21.779], [10.492, 5.831, 23.365], [6.874, 9.344, 19.351], [1.549, 3.524, 20.066], [1.747, 3.168, 22.26], [3.493, 5.83, 23.367], [6.025, 6.254, 15.829], [8.744, 1.731, 23.789], [6.997, 4.576, 21.78], [0.096, 9.412, 19.523], [6.564, 8.216, 17.66], [4.853, 2.863, 13.479], [6.688, 4.553, 13.737], [0.314, 6.091, 15.378], [8.178, 9.853, 14.914], [8.674, 7.674, 15.836], [8.91, 6.4, 13.439], [5.996, 5.677, 18.487], [2.533, 0.501, 10.794], [1.175, 9.466, 12.592], [2.395, 3.526, 14.982], [2.828, 4.094, 12.949], [10.27, 3.119, 14.967], [3.153, 6.398, 16.668], [2.279, 10.124, 16.687], [5.683, 1.468, 17.347], [3.528, 5.389, 19.323]]}, "structure_after_r2SCAN": {"cell_angstrom": [10.5, 10.5, 29.0], "elements": "Si O O O O Si Si O O O Si O Si O O Si Si O Si Si O O O O O O O Si O O Si O O O O O O O Si O Si Si O O Si O Si O O O O Si O O O O Si O O O Si O O Si O O Si O O Si Si Si O Hf Hf O O O O O O O O Hf O Hf O O O O O Hf O Hf O Hf O O O O O Hf Hf O O Hf Hf O O O O O Hf Hf O O O O Hf Hf O O O O Hf Hf O O O O Hf Hf O O Hf Hf O Hf Hf O O O Hf O O Ba O Ca O O O Ba O O Ca Ba O Ca Ca Ba", "tags": "0000010110110111001010101011001011000011011001010110110111100001101001002212221211111122212121211221211122121112221111221221121112222221122122111111111111111111", "positions_angstrom": [[2.89, 8.423, 5.781], [7.888, 6.806, 6.129], [8.286, 2.009, 7.107], [9.665, 8.575, 5.633], [4.387, 8.602, 5.205], [2.824, 2.348, 15.924], [6.776, 9.222, 8.662], [4.313, 4.052, 9.167], [0.727, 4.245, 12.696], [8.072, 8.752, 7.798], [10.165, 10.015, 12.563], [9.604, 4.508, 10.49], [1.938, 3.24, 6.848], [6.816, 10.379, 9.727], [8.772, 3.339, 12.733], [8.698, 5.655, 9.903], [1.843, 8.073, 8.322], [3.144, 2.26, 6.368], [8.521, 7.416, 12.175], [1.388, 6.0, 6.322], [5.682, 2.146, 10.515], [4.971, 0.527, 5.616], [6.871, 7.337, 12.034], [1.742, 9.541, 5.423], [8.232, 1.804, 10.313], [8.966, 5.626, 8.317], [9.104, 7.051, 10.694], [10.043, 3.664, 11.824], [0.643, 9.047, 7.781], [0.4, 2.81, 6.544], [9.756, 1.335, 10.175], [2.182, 4.626, 6.085], [4.633, 6.55, 10.726], [3.846, 1.133, 15.526], [7.006, 9.18, 5.37], [5.868, 2.868, 6.06], [1.496, 6.551, 7.854], [10.315, 5.756, 6.025], [3.019, 6.791, 10.785], [6.353, 7.897, 9.454], [8.16, 8.385, 6.204], [6.876, 1.072, 10.843], [9.811, 0.47, 13.785], [10.125, 0.452, 6.153], [8.85, 5.644, 6.694], [2.838, 2.961, 10.961], [0.329, 9.528, 6.243], [2.381, 8.046, 9.865], [4.987, 1.571, 8.119], [0.186, 2.326, 11.028], [2.768, 7.023, 12.342], [9.874, 1.693, 7.125], [9.995, 10.418, 10.931], [6.657, 0.575, 12.324], [2.157, 7.042, 5.345], [7.091, 5.507, 10.267], [6.207, 6.836, 10.613], [2.345, 5.438, 10.256], [8.994, 8.841, 12.721], [5.635, 9.435, 7.535], [4.702, 1.822, 6.527], [6.578, 3.609, 8.421], [3.113, 8.473, 7.398], [9.329, 6.311, 14.922], [3.752, 10.343, 12.812], [1.97, 3.516, 8.433], [2.799, 3.962, 9.747], [10.328, 1.296, 8.61], [8.047, 4.34, 6.23], [5.365, 2.847, 9.113], [7.188, 3.207, 6.952], [5.518, 9.542, 5.922], [3.522, 1.854, 21.712], [10.521, 0.383, 23.105], [1.426, 6.963, 16.621], [7.017, 1.853, 21.716], [5.267, 4.341, 23.482], [5.272, 6.782, 23.533], [5.285, 8.149, 19.92], [5.273, 9.59, 23.478], [3.584, 8.511, 17.608], [5.31, 3.219, 19.878], [7.891, 0.137, 17.983], [3.708, 9.394, 19.409], [1.416, 1.544, 16.352], [10.362, 4.609, 19.288], [10.518, 4.381, 21.525], [10.516, 7.105, 21.72], [0.027, 9.632, 21.521], [10.469, 0.73, 18.919], [1.774, 9.587, 23.476], [2.857, 8.667, 13.502], [3.519, 4.382, 21.526], [1.586, 2.013, 18.396], [10.52, 1.856, 21.719], [6.909, 4.157, 19.364], [1.827, 8.423, 19.926], [3.52, 7.102, 21.722], [8.768, 4.341, 23.48], [8.517, 5.061, 15.588], [7.024, 7.1, 21.714], [4.767, 7.469, 16.282], [7.489, 6.27, 17.051], [1.018, 5.837, 18.313], [1.774, 1.529, 23.528], [3.522, 0.383, 23.103], [5.194, 0.978, 13.8], [8.766, 6.785, 23.54], [8.644, 5.451, 18.658], [7.256, 2.934, 17.74], [8.792, 8.513, 19.777], [3.526, 9.627, 21.521], [7.02, 5.635, 23.109], [8.768, 2.971, 22.007], [1.818, 8.387, 15.112], [3.265, 2.878, 17.417], [10.319, 3.154, 17.8], [8.743, 3.052, 19.922], [7.019, 0.385, 23.108], [8.769, 8.221, 22.004], [5.354, 0.016, 18.949], [1.767, 4.337, 23.481], [8.774, 9.594, 23.473], [4.532, 8.484, 14.65], [8.812, 1.848, 18.349], [1.769, 8.218, 22.004], [0.565, 8.633, 17.488], [2.552, 0.349, 18.687], [6.54, 0.734, 15.23], [5.268, 1.534, 23.535], [5.269, 2.973, 22.007], [5.273, 8.219, 22.006], [1.764, 6.78, 23.534], [7.02, 9.631, 21.524], [10.515, 5.633, 23.11], [6.886, 9.218, 19.131], [1.584, 3.364, 19.833], [1.77, 2.971, 22.005], [3.517, 5.633, 23.112], [6.068, 6.086, 15.661], [8.768, 1.534, 23.534], [7.021, 4.378, 21.526], [0.108, 9.26, 19.3], [6.58, 8.1, 17.423], [4.892, 2.828, 13.425], [6.729, 4.51, 13.608], [0.376, 6.017, 15.226], [8.22, 9.82, 15.066], [8.72, 7.588, 15.708], [8.951, 6.345, 13.311], [6.038, 5.568, 18.318], [2.488, 0.536, 10.772], [1.187, 9.484, 12.544], [2.4, 3.418, 14.864], [2.894, 4.156, 12.928], [10.285, 3.062, 14.883], [3.238, 6.202, 16.422], [2.256, 9.998, 16.522], [5.584, 1.459, 17.261], [3.57, 5.193, 19.087]]}, "run_times": ["melt and quench of 2 cells with the learned potential PET-MAD, 64 runs (160 atoms): 1,966 to 6,242 s each on 4 vCPUs (AMD EPYC, Intel Xeon).", "r²SCAN relaxation, 128 runs (160 atoms): 118 to 1,112 s each on 16 vCPUs (AMD EPYC, Intel Xeon).", "HSE06 single point, 4 runs (160 atoms): 519 to 1,405 s each on 16 vCPUs (AMD EPYC, Intel Xeon)."]}